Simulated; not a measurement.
{"formula": "V2WGe6", "space_group": "C222", "property": "plasma frequency and Fermi velocity", "method": {"name": "r²SCAN", "program": "The DFT code and BoltzTraP2 26.3.1", "known_error": "In our tests on 28 metals, its plasma frequencies missed the measured ones by 13% in the median and were mostly too high, most of all in the magnets Fe and FeSn, at 1.7 and 2.6 times the measured."}, "notes": ["BoltzTraP2 interpolated the bands from 350 irreducible k-points. The sums over the Fermi surface are at 300 K, without spin–orbit coupling. The plasma frequency is Drude's, unscreened. All electrons are taken to have one mean free path λ, which isn't calculated. Correlations that make electrons heavier are left out.", "These are the figures of the magnetic order that is given, and can change much with that order.", "The remaining notes are on the crystal's structure and ground state.", "r²SCAN can give a metal moments that are too large, or that the real one lacks, and can choose the wrong order."], "values": {"plasma_frequency_eV": 1.81, "rms_fermi_velocity_1e5_m_per_s": 2.84, "resistivity_times_mean_free_path_1e-16_ohm_m2": 48.7, "lowest_plasma_frequency_eV": 1.7, "highest_plasma_frequency_eV": 1.91, "resistivity_times_mean_free_path_along_best_axis_1e-16_ohm_m2": 40.8, "resistivity_times_mean_free_path_along_worst_axis_1e-16_ohm_m2": 55.4}, "structure": {"cell": {"a": 4.82, "b": 8.317, "c": 6.615}, "sites": [["V", "4k", 0.25, 0.25, 0.6683], ["W", "2a", 0, 0, 0], ["Ge", "4g", 0, 0.3324, 0], ["Ge", "8l", 0.2438, 0.4162, 0.3364]], "relaxed_in": "r²SCAN", "starting_structure": "a calculated one from the Alexandria database"}, "ground_state": {"method": "r²SCAN", "program": "dft", "energy_above_hull_meV_per_atom": 114, "magnetic_order": "antiferromagnetic"}, "notes_on_the_results": {"notes": ["The plasma frequency is 1.91 eV along a, 1.81 along c and 1.70 along b, with a root mean square of 1.81. On their own k-mesh, these sums have 0.23 states per eV and atom at the Fermi level.", "The resistivity times λ is 40.8 × 10⁻¹⁶ Ω m² along a, 52.3 along b and 55.4 along c, with a harmonic mean of 48.7."]}, "run_times": {"this_property": ["r²SCAN single point with band energies, 5 runs (18 atoms, 350 k-points, spin-polarised): from 66 s (bands at 60 k-points) to 2.5 min (bands at 350 k-points) on 16 vCPUs (AMD EPYC), summing to 9.5 min.", "BoltzTraP2, band interpolation and Boltzmann transport, 3 runs (18 atoms, 12 bands): from 2 s (60 irreducible k-points) to 4 s (350 irreducible k-points) on 4 vCPUs (AMD EPYC), summing to 8 s.", "Together these used 2.6 vCPU-hours."]}}